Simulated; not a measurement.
{"material": "amorphous Ti₀.₈Hf₀.₂O₂ on monolayer WSe₂", "family": "amorphous insulators on monolayer channels", "design": {"channel": "WSe2", "host": "Ti", "guest": "Hf", "share": 0.2, "nitrogen": 0}, "what": "one periodic stack of amorphous Ti₀.₈Hf₀.₂O₂ and monolayer WSe₂, with two interfaces", "formula": "Hf8Ti32W12H8O84Se24", "method": "A stack is periodic, with one perfect trigonal prismatic sheet of 12 formula units between the two faces of a film of the insulator. The film was melted and quenched alone by the learned potential PET-MAD, with every mass set to 25 u, and four hydrogens on each face, which extra anions balance (two H₂O in an oxide). Restraints kept it within 21 Å, the anions apart, and each hydrogen on an anion near its face. That potential, with D3's dispersion, laid the sheet on the film and set the stack's height. Then r²SCAN+rVV10 relaxed its atoms for up to about eight steps at Γ, and r²SCAN at one other k-point lined up the sheet and the film's middle by the potentials at their atoms. The insulator's edges are medians over 6 cells of the glass alone, which PET-MAD quenched and r²SCAN relaxed. They are from PBE0 with 1/ε∞ of exact exchange, in one snapshot of PET-MAD's zero-point and 300 K vibrations. The sheet is cut from the 2H crystal, as r²SCAN+rVV10 relaxes that. Its edges are the free sheet's in HSE06, each moved as spin–orbit coupling moves r²SCAN's. The code is our DFT code, but for the crystal, the spin–orbit shifts and the glass's ε∞, which are VASP's.", "check_against_measurements": {"summary": "This method failed its check, against 20 barriers for holes by photoemission on MoS₂ and WS₂ of one or more layers. A change of insulator was 1.31 eV off (root mean square), where 0.5 was allowed and predicting no change gives 1.28. The values were 1.0 eV off, and the worst, one each of TiO₂ and ZnO, 2.5 eV. Three changes of channel on silica were 0.95 eV off, against 0.57. Six conduction edges by internal photoemission were from 0.4 eV too low to 1.4 eV too high. These figures are from before hydrogen was tethered to the anions in the melt. The channel's gap, which the barrier for electrons subtracts, is unchecked, as are the density, the permittivity and the bonds.", "properties": {}}, "caveats": ["The barriers rest on the dipoles of the film's faces, which the potential and the assumed amount of hydrogen set, and the standard errors leave that out. The potential feels no long-range field, and nothing keeps a film unpolarised. So a stack's barriers are for the film's middle, between faces whose own can differ by 2 eV. An insulator that is grown on a sheet may meet it quite differently, and its screening of the sheet's gap isn't included.", "A stack has a gap if r²SCAN gives it over 0.3 eV at its one k-point. The others are averaged in, and the mean is unsound if they are the majority.", "By our own rule, a cell is partly crystallised if its cations' strongest Bragg peak is over half a perfect crystal's. Glassy ones have 0.15 to 0.4 of it, and some lie between.", "The hybrid's gaps of these glasses can miss those of real films by about 2 eV either way. Silica's is 9.9 eV against a measured 8.9 (Afanas'ev and Stesmans, 2000).", "The quick quench leaves defects in some films, such as molecules of water, or silicon with under four anions."], "this_stack": {"electron_barrier_ev": -0.117, "hole_barrier_ev": 3.162, "r2scan_gap_at_one_k_point_ev": 1.16}, "mean_of_all_stacks": {"electron_barrier_ev": -0.067, "hole_barrier_ev": 3.11, "percent_with_a_gap": 100.0}, "partly_crystallised": false, "strongest_bragg_peak_of_the_cations": 0.279, "closest_pair_across_without_hydrogen": {"atoms": "Se–O", "angstrom": 3.05}, "hydrogens_on_no_anion": 0, "oxygens_with_two_or_more_hydrogens": 0, "quench_ps": 13.8, "structure_from_learned_potential": {"lattice_angstrom": [[11.424, 0.0, 0.0], [-5.712, 9.894, 0.0], [0.0, 0.0, 25.754]], "sites_fractional": [["W", 0.1783, 0.6676, 0.0597], ["Se", 0.8456, 0.3354, 0.9951], ["Se", 0.8452, 0.3345, 0.1243], ["W", 0.3456, 0.0015, 0.0596], ["Se", 0.012, 0.6679, 0.9952], ["Se", 0.0127, 0.6693, 0.1246], ["W", 0.1791, 0.1689, 0.0594], ["Se", 0.8455, 0.8341, 0.995], ["Se", 0.8456, 0.8354, 0.1236], ["W", 0.3452, 0.5015, 0.0598], ["Se", 0.0128, 0.1691, 0.9948], ["Se", 0.0122, 0.1678, 0.1242], ["W", 0.5118, 0.8341, 0.0593], ["Se", 0.1787, 0.5014, 0.9951], ["Se", 0.1786, 0.5016, 0.1246], ["W", 0.5123, 0.3353, 0.0598], ["Se", 0.1793, 0.0019, 0.995], ["Se", 0.1798, 0.0026, 0.1236], ["W", 0.6782, 0.6681, 0.0599], ["Se", 0.3462, 0.3354, 0.9949], ["Se", 0.3455, 0.3348, 0.1243], ["W", 0.8466, 0.0021, 0.059], ["Se", 0.5121, 0.6676, 0.995], ["Se", 0.5117, 0.6684, 0.1244], ["W", 0.6791, 0.1687, 0.0594], ["Se", 0.3451, 0.8344, 0.995], ["Se", 0.3452, 0.8344, 0.1237], ["W", 0.846, 0.502, 0.0601], ["Se", 0.5122, 0.1681, 0.9955], ["Se", 0.5123, 0.1681, 0.124], ["W", 0.0128, 0.8353, 0.0596], ["Se", 0.6797, 0.5022, 0.9958], ["Se", 0.6786, 0.5017, 0.1245], ["W", 0.0123, 0.335, 0.0597], ["Se", 0.6791, 0.002, 0.9946], ["Se", 0.68, 0.0016, 0.1229], ["Ti", 0.3331, 0.6657, 0.4599], ["Ti", 0.5143, 0.4015, 0.6048], ["O", 0.2512, 0.4271, 0.5434], ["Hf", 0.1916, 0.1326, 0.6636], ["O", 0.4502, 0.6914, 0.71], ["O", 0.3016, 0.6767, 0.2875], ["O", 0.9498, 0.2491, 0.4094], ["Ti", 0.9245, 0.7834, 0.4695], ["O", 0.0782, 0.2256, 0.6116], ["Ti", 0.922, 0.5232, 0.5151], ["O", 0.0997, 0.5737, 0.7374], ["Ti", 0.9281, 0.1598, 0.6538], ["O", 0.3343, 0.2733, 0.6142], ["Hf", 0.362, 0.352, 0.3822], ["O", 0.7168, 0.4837, 0.7824], ["Ti", 0.7192, 0.8367, 0.5784], ["O", 0.5406, 0.4, 0.5331], ["O", 0.0015, 0.7796, 0.7136], ["O", 0.5515, 0.2615, 0.736], ["O", 0.859, 0.7915, 0.6246], ["O", 0.0035, 0.6963, 0.307], ["O", 0.7644, 0.5208, 0.3724], ["O", 0.1112, 0.8798, 0.5074], ["Ti", 0.2009, 0.3369, 0.4863], ["Ti", 0.8418, 0.2052, 0.4744], ["O", 0.4978, 0.4777, 0.7262], ["O", 0.9935, 0.2983, 0.3145], ["O", 0.0982, 0.011, 0.594], ["O", 0.4417, 0.1063, 0.813], ["O", 0.5371, 0.7544, 0.2848], ["O", 0.4183, 0.0837, 0.5242], ["Ti", 0.6598, 0.4386, 0.7181], ["O", 0.1902, 0.5166, 0.6394], ["O", 0.5939, 0.3373, 0.8954], ["O", 0.6685, 0.14, 0.5172], ["Ti", 0.5953, 0.2593, 0.5217], ["O", 0.0436, 0.5192, 0.3694], ["O", 0.5204, 0.5435, 0.3633], ["Ti", 0.6456, 0.3381, 0.3829], ["Ti", 0.0349, 0.0391, 0.3821], ["O", 0.2911, 0.0611, 0.428], ["O", 0.9662, 0.6366, 0.4518], ["O", 0.4414, 0.528, 0.6223], ["O", 0.6606, 0.8068, 0.3808], ["Ti", 0.1474, 0.7481, 0.7206], ["Ti", 0.2612, 0.4099, 0.6176], ["O", 0.6176, 0.8092, 0.6391], ["Hf", 0.4957, 0.9408, 0.5291], ["O", 0.7176, 0.6543, 0.4555], ["Ti", 0.5758, 0.9085, 0.3976], ["O", 0.2566, 0.8755, 0.7637], ["O", 0.8911, 0.67, 0.5342], ["O", 0.719, 0.0641, 0.4218], ["O", 0.8779, 0.371, 0.4717], ["O", 0.984, 0.288, 0.7063], ["O", 0.2983, 0.7356, 0.5194], ["Ti", 0.7255, 0.6707, 0.3763], ["O", 0.1366, 0.9858, 0.3403], ["O", 0.9934, 0.9738, 0.4447], ["O", 0.7191, 0.2574, 0.3494], ["O", 0.5649, 0.2588, 0.6086], ["O", 0.3792, 0.3876, 0.4569], ["O", 0.7939, 0.194, 0.632], ["O", 0.1592, 0.2225, 0.3917], ["O", 0.7631, 0.7297, 0.3085], ["O", 0.4667, 0.8762, 0.4549], ["Ti", 0.5617, 0.6402, 0.6836], ["Ti", 0.14, 0.4432, 0.7177], ["O", 0.0965, 0.7566, 0.6092], ["O", 0.613, 0.3026, 0.4537], ["O", 0.0282, 0.9032, 0.2295], ["Ti", 0.9875, 0.6401, 0.379], ["O", 0.4624, 0.6396, 0.4798], ["Ti", 0.4685, 0.84, 0.6701], ["Ti", 0.8917, 0.8381, 0.693], ["Ti", 0.9991, 0.8188, 0.5788], ["O", 0.2756, 0.7608, 0.6723], ["Ti", 0.2828, 0.9545, 0.3724], ["Hf", 0.4462, 0.8847, 0.2888], ["O", 0.7493, 0.259, 0.8261], ["O", 0.4488, 0.9625, 0.3625], ["O", 0.7927, 0.4188, 0.6811], ["O", 0.6435, 0.5137, 0.65], ["Ti", 0.335, 0.3552, 0.7563], ["Ti", 0.0009, 0.0736, 0.5526], ["O", 0.1983, 0.4763, 0.4435], ["O", 0.2374, 0.3443, 0.6876], ["O", 0.1875, 0.1667, 0.5104], ["O", 0.1723, 0.7895, 0.3908], ["Ti", 0.4223, 0.6231, 0.334], ["O", 0.6388, 0.8932, 0.5348], ["Ti", 0.0979, 0.8622, 0.2853], ["O", 0.394, 0.7086, 0.3856], ["O", 0.4237, 0.8552, 0.5988], ["O", 0.2733, 0.0192, 0.6704], ["Ti", 0.7442, 0.3193, 0.6244], ["O", 0.2733, 0.4472, 0.3393], ["O", 0.7955, 0.9472, 0.2392], ["Ti", 0.7274, 0.8663, 0.3032], ["O", 0.6493, 0.9859, 0.3224], ["Ti", 0.5675, 0.5629, 0.497], ["O", 0.2765, 0.1764, 0.7396], ["O", 0.2248, 0.422, 0.7751], ["O", 0.7734, 0.3945, 0.5562], ["O", 0.8558, 0.0231, 0.5968], ["O", 0.7257, 0.7353, 0.7195], ["O", 0.636, 0.6559, 0.5536], ["O", 0.4753, 0.2779, 0.3577], ["O", 0.9794, 0.0339, 0.6891], ["Hf", 0.3898, 0.0603, 0.7324], ["Ti", 0.2493, 0.0493, 0.4962], ["Hf", 0.8225, 0.1601, 0.3489], ["O", 0.8916, 0.0164, 0.3408], ["O", 0.9879, 0.2075, 0.5075], ["O", 0.9109, 0.7735, 0.3927], ["Hf", 0.2174, 0.684, 0.5951], ["O", 0.8913, 0.8897, 0.5301], ["Ti", 0.0925, 0.3895, 0.37], ["O", 0.2777, 0.9093, 0.2893], ["O", 0.5111, 0.9894, 0.7042], ["O", 0.5169, 0.9874, 0.2253], ["O", 0.0567, 0.5426, 0.5516], ["Hf", 0.6077, 0.304, 0.8206], ["O", 0.4316, 0.3597, 0.8197], ["H", 0.8849, 0.0235, 0.2347], ["H", 0.9323, 0.8621, 0.2232], ["H", 0.2098, 0.6466, 0.2982], ["H", 0.6049, 0.0084, 0.2129], ["H", 0.5148, 0.3412, 0.9051], ["H", 0.3945, 0.0369, 0.8384], ["H", 0.8281, 0.282, 0.8058], ["H", 0.4778, 0.4524, 0.8314]]}, "structure_after_r2scan": {"lattice_angstrom": [[11.424, 0.0, 0.0], [-5.712, 9.894, 0.0], [0.0, 0.0, 25.754]], "sites_fractional": [["W", 0.1968, 0.6672, 0.0588], ["Se", 0.8641, 0.3351, 0.9941], ["Se", 0.8639, 0.3342, 0.124], ["W", 0.3646, 0.001, 0.0589], ["Se", 0.0304, 0.6675, 0.9941], ["Se", 0.0313, 0.6684, 0.1241], ["W", 0.1973, 0.1674, 0.0589], ["Se", 0.864, 0.8341, 0.9942], ["Se", 0.8636, 0.8342, 0.123], ["W", 0.3641, 0.5015, 0.059], ["Se", 0.0308, 0.1679, 0.994], ["Se", 0.0311, 0.1676, 0.124], ["W", 0.5299, 0.8336, 0.0588], ["Se", 0.1969, 0.5006, 0.9941], ["Se", 0.1972, 0.5009, 0.1239], ["W", 0.5316, 0.3346, 0.0588], ["Se", 0.1979, 0.0011, 0.9939], ["Se", 0.1988, 0.0015, 0.1235], ["W", 0.6966, 0.6673, 0.0592], ["Se", 0.3641, 0.3346, 0.9943], ["Se", 0.3643, 0.3344, 0.1235], ["W", 0.8647, 0.0017, 0.0587], ["Se", 0.5307, 0.6675, 0.994], ["Se", 0.5301, 0.6677, 0.1241], ["W", 0.6972, 0.1685, 0.0588], ["Se", 0.3636, 0.8339, 0.9939], ["Se", 0.3629, 0.8331, 0.1235], ["W", 0.8644, 0.5015, 0.0593], ["Se", 0.5307, 0.1671, 0.994], ["Se", 0.5307, 0.1683, 0.1237], ["W", 0.0315, 0.8346, 0.0589], ["Se", 0.6989, 0.5024, 0.9945], ["Se", 0.6972, 0.501, 0.1241], ["W", 0.0304, 0.3341, 0.059], ["Se", 0.6973, 0.0012, 0.994], ["Se", 0.6974, 0.0013, 0.1228], ["Ti", 0.3297, 0.6649, 0.4597], ["Ti", 0.5089, 0.4023, 0.6059], ["O", 0.2478, 0.4248, 0.5432], ["Hf", 0.1839, 0.1312, 0.664], ["O", 0.4432, 0.6933, 0.7093], ["O", 0.3007, 0.678, 0.2874], ["O", 0.9474, 0.2502, 0.4098], ["Ti", 0.9209, 0.7826, 0.4698], ["O", 0.0725, 0.2261, 0.6115], ["Ti", 0.9174, 0.5239, 0.5155], ["O", 0.0934, 0.5806, 0.7332], ["Ti", 0.9216, 0.162, 0.6541], ["O", 0.3287, 0.2726, 0.616], ["Hf", 0.3601, 0.3519, 0.3816], ["O", 0.7029, 0.4839, 0.7838], ["Ti", 0.7157, 0.8391, 0.5777], ["O", 0.5346, 0.4008, 0.5342], ["O", 0.9912, 0.7839, 0.7152], ["O", 0.5408, 0.2616, 0.7368], ["O", 0.854, 0.7926, 0.6255], ["O", 0.0014, 0.6973, 0.3081], ["O", 0.7632, 0.5219, 0.3731], ["O", 0.1088, 0.8784, 0.5097], ["Ti", 0.1993, 0.3361, 0.4856], ["Ti", 0.8377, 0.2049, 0.4743], ["O", 0.4879, 0.4773, 0.7253], ["O", 0.9901, 0.2967, 0.3146], ["O", 0.0923, 0.0103, 0.5947], ["O", 0.428, 0.1042, 0.8137], ["O", 0.5364, 0.7561, 0.2858], ["O", 0.4144, 0.085, 0.5236], ["Ti", 0.6507, 0.4383, 0.7195], ["O", 0.1863, 0.5199, 0.6382], ["O", 0.5761, 0.3394, 0.8957], ["O", 0.6643, 0.1416, 0.5169], ["Ti", 0.591, 0.2597, 0.5219], ["O", 0.0358, 0.5161, 0.3705], ["O", 0.5175, 0.5441, 0.3624], ["Ti", 0.6439, 0.3398, 0.3834], ["Ti", 0.0352, 0.0382, 0.3824], ["O", 0.2872, 0.0589, 0.4274], ["O", 0.9627, 0.6384, 0.4527], ["O", 0.435, 0.5282, 0.6221], ["O", 0.6626, 0.8082, 0.3825], ["Ti", 0.1409, 0.7554, 0.7165], ["Ti", 0.2546, 0.4096, 0.6175], ["O", 0.612, 0.8092, 0.6384], ["Hf", 0.4906, 0.9415, 0.5281], ["O", 0.7161, 0.6556, 0.4565], ["Ti", 0.573, 0.9073, 0.3976], ["O", 0.2466, 0.8724, 0.7629], ["O", 0.8864, 0.6697, 0.5355], ["O", 0.7163, 0.0629, 0.4225], ["O", 0.8743, 0.3711, 0.4722], ["O", 0.9778, 0.2926, 0.705], ["O", 0.2968, 0.7366, 0.5195], ["Ti", 0.7209, 0.6731, 0.3763], ["O", 0.1337, 0.9827, 0.3403], ["O", 0.9974, 0.9718, 0.4456], ["O", 0.718, 0.2572, 0.3513], ["O", 0.5594, 0.2591, 0.6088], ["O", 0.3761, 0.3865, 0.4561], ["O", 0.785, 0.1921, 0.6319], ["O", 0.1572, 0.2214, 0.3918], ["O", 0.7615, 0.7301, 0.3089], ["O", 0.4613, 0.8764, 0.4543], ["Ti", 0.5549, 0.6423, 0.6826], ["Ti", 0.1338, 0.4487, 0.7165], ["O", 0.0884, 0.7539, 0.6131], ["O", 0.6108, 0.3077, 0.4545], ["O", 0.0298, 0.9037, 0.2289], ["Ti", 0.9795, 0.6376, 0.3787], ["O", 0.4599, 0.6396, 0.4801], ["Ti", 0.464, 0.8438, 0.67], ["Ti", 0.8818, 0.8407, 0.6939], ["Ti", 0.9938, 0.8174, 0.5802], ["O", 0.2742, 0.7642, 0.6711], ["Ti", 0.2797, 0.9498, 0.3721], ["Hf", 0.4481, 0.887, 0.2872], ["O", 0.7321, 0.2593, 0.8286], ["O", 0.4466, 0.9591, 0.362], ["O", 0.7844, 0.4177, 0.6824], ["O", 0.6381, 0.5162, 0.6506], ["Ti", 0.3258, 0.3577, 0.7557], ["Ti", 0.9972, 0.0743, 0.553], ["O", 0.1968, 0.4764, 0.4434], ["O", 0.2278, 0.3459, 0.6873], ["O", 0.1843, 0.1659, 0.5106], ["O", 0.1694, 0.7864, 0.3918], ["Ti", 0.4164, 0.6207, 0.3327], ["O", 0.6341, 0.8946, 0.5342], ["Ti", 0.0977, 0.8622, 0.2844], ["O", 0.3953, 0.7062, 0.3862], ["O", 0.4207, 0.8588, 0.5982], ["O", 0.2584, 0.0105, 0.6724], ["Ti", 0.738, 0.3202, 0.6254], ["O", 0.2688, 0.4455, 0.3393], ["O", 0.7977, 0.9492, 0.2403], ["Ti", 0.7283, 0.8683, 0.3025], ["O", 0.6487, 0.9852, 0.3237], ["Ti", 0.5655, 0.5644, 0.4978], ["O", 0.2703, 0.1785, 0.7384], ["O", 0.219, 0.4295, 0.774], ["O", 0.7685, 0.3948, 0.5566], ["O", 0.8515, 0.0245, 0.5967], ["O", 0.716, 0.7361, 0.72], ["O", 0.6337, 0.6575, 0.5544], ["O", 0.4747, 0.2793, 0.3578], ["O", 0.9726, 0.0367, 0.6894], ["Hf", 0.3803, 0.0592, 0.7336], ["Ti", 0.2443, 0.0474, 0.4955], ["Hf", 0.8205, 0.1596, 0.3496], ["O", 0.8903, 0.0159, 0.3428], ["O", 0.9835, 0.2053, 0.5071], ["O", 0.9072, 0.7723, 0.3931], ["Hf", 0.2141, 0.6876, 0.5951], ["O", 0.8862, 0.89, 0.5305], ["Ti", 0.0881, 0.3893, 0.3696], ["O", 0.2767, 0.9075, 0.2901], ["O", 0.5052, 0.9928, 0.7046], ["O", 0.5223, 0.9936, 0.2259], ["O", 0.0547, 0.5463, 0.5511], ["Hf", 0.591, 0.3041, 0.8225], ["O", 0.4138, 0.3533, 0.8192], ["H", 0.8851, 0.0195, 0.2286], ["H", 0.9389, 0.8522, 0.2151], ["H", 0.208, 0.6492, 0.2963], ["H", 0.6017, 0.0153, 0.2056], ["H", 0.502, 0.3404, 0.9129], ["H", 0.3826, 0.0384, 0.8406], ["H", 0.8125, 0.2762, 0.8106], ["H", 0.4375, 0.4296, 0.8418]]}, "definitions": "The barrier for holes is the channel's valence edge less the insulator's, and that for electrons is the insulator's conduction edge less the channel's. By our own rule, the glass's valence edge passes over one filled level for every 20 anions, which in oxides usually puts it 0.2 to 0.7 eV under the highest, and with nitrogen can put it further. Its conduction edge passes over up to as many empty levels that are spread over fewer than ten atoms.", "run_times": ["r²SCAN and HSE06 on the channel in our DFT code, 2 runs (3 to 12 atoms): 24 to 45 s each on 16 vCPUs (AMD EPYC, Intel Xeon).", "melt, quench and vibrations of the glass with PET-MAD, 6 runs (105 atoms): 1,801 to 2,863 s each on 4 vCPUs (AMD EPYC).", "r²SCAN relaxation of the glass in our DFT code, 6 runs (105 atoms): 238 to 705 s each on 16 vCPUs (AMD EPYC, Intel Xeon).", "levels of the glass in our DFT code, once with HSE06 and twice with dielectric-dependent PBE0, 6 runs (105 atoms): 349 to 1,155 s each on 16 vCPUs (AMD EPYC, Intel Xeon).", "melt and quench of the film with PET-MAD, 16 runs (132 atoms): 1,188 to 2,340 s each on 4 vCPUs (AMD EPYC, Intel Xeon).", "relaxation of the sheet on the film with PET-MAD and D3, 16 runs (168 atoms): 568 to 807 s each on 4 vCPUs (AMD EPYC).", "r²SCAN+rVV10 relaxation of the stack in our DFT code, 16 runs (168 atoms): 85 to 200 s each on 16 vCPUs (AMD EPYC, Intel Xeon)."]}